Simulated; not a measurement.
{"formula": "Ho2CoGe2", "space_group": "C2/m", "property": "electric field gradients and quadrupole couplings", "method": {"name": "r²SCAN", "program": "our DFT code", "known_error": "In our tests on 74 crystals, none a known magnet or with a U, 83 quadrupole couplings lay typically 10% from the measured ones, but small ones can be far off, and in four salts with nearly degenerate d orbitals Fe's Mössbauer splittings were mostly 1.6 to 3 times too large."}, "notes": ["The gradients are for atoms at rest. Vzz is the tensor's principal value of largest size. A coupling is the size of eQVzz/h, for the isotope's tabulated quadrupole moment Q (Stone, IAEA, INDC(NDS)-0833, 2021). A site's number counts its element's sites in the structure's order.", "The gradients are those of the magnetic state, whose order, uneven filling of the orbitals or slight distortion can give a site a gradient or an asymmetry that the structure's symmetry forbids. Where it makes a site's atoms differ, the largest is given. An NQR line leaves out the hyperfine field of that order, which would split it.", "In our tests on five metals of lanthanides with 4f in the core, each relaxed in both codes, our DFT code's and VASP's gradients at atoms other than the lanthanide and Pt differed by up to a quarter, and small ones and their asymmetries by more.", "Any hyperfine field from the 4f moments of Ho is left out.", "The remaining notes are on the crystal's structure and ground state.", "Ho is calculated as trivalent, with its 4f electrons held in the core, so their moment and levels are left out. Its PAW file is pslibrary's, regenerated with an added f projector that was set by agreement with VASP.", "r²SCAN puts the magnetic metals Cr, Fe and Co too low in energy beside many of their compounds, so one that has been made can seem unstable, most of all where that element is among its competing phases.", "r²SCAN can give a metal moments that are too large, or that the real one lacks, and can choose the wrong order."], "caution": "Some of these results are doubtful; see the notes after them.", "structure": {"cell": {"a": 10.379, "b": 4.201, "c": 10.105, "beta": 118.6}, "sites": [["Ho", "4i", 0.0059, 0, 0.3329], ["Ho", "4i", 0.1849, 0, 0.1067], ["Co", "4i", 0.2726, 0, 0.6313], ["Ge", "4i", 0.3472, 0, 0.4306], ["Ge", "4i", 0.4867, 0, 0.1262]], "relaxed_in": "r²SCAN", "starting_structure": "a calculated one from the Materials Project"}, "values": {"sites": {"Ho1": {"Vzz_1e21_V_per_m2": null}, "Ho2": {"Vzz_1e21_V_per_m2": null}, "Co": {"Vzz_1e21_V_per_m2": 5.53, "asymmetry": 0.92, "Vzz_axis": "along c", "isotope": "59Co", "quadrupole_coupling_size_MHz": 56.2, "highest_NQR_line_MHz": 10.9}, "Ge1": {"Vzz_1e21_V_per_m2": 9.34, "asymmetry": 0.61, "isotope": "73Ge", "quadrupole_coupling_size_MHz": 44.3, "highest_NQR_line_MHz": 7.15}, "Ge2": {"Vzz_1e21_V_per_m2": 10.5, "asymmetry": 0.3, "isotope": "73Ge", "quadrupole_coupling_size_MHz": 49.6, "highest_NQR_line_MHz": 8.21}}}, "ground_state": {"method": "r²SCAN", "program": "our DFT code", "energy_above_hull_meV_per_atom": 7, "magnetic_order_without_4f_moments": "antiferromagnetic", "kind_of_order_is_decided_in_this_method": false}, "notes_on_the_results": {"notes": ["In 10²¹ V/m², Vzz comes out as −3.18 (asymmetry 0.79) at Ho1 and −7.91 (asymmetry 0.48) at Ho2. That isn't given as a value, since the 4f electrons are frozen as a round shell, which leaves out their own gradient.", "By Löwdin's projections, Co's d orbitals hold 7.88 electrons, and dxy + dx²−y² − (dxz + dyz)/2 − dz² is +0.12, with z along the axis of Vzz. These counts move charge from anions to cations, so they compare only between sites with like neighbours, and to about 0.03 electron. A positive imbalance makes Vzz more positive, but uneven p orbitals, which aren't counted, often outweigh it.", "At Ge1 and Ge2, a coarser mesh of k-points may change the gradient by up to a quarter, or by 0.04 × 10²¹ V/m² where it is small.", "Where the asymmetry is near 1, Vzz's sign and axis say little.", "The remaining notes are on the crystal's structure and ground state.", "The magnetic order is undecided, since the lowest states are too close to rank with confidence."]}, "run_times": {"this_property": ["Our DFT code, r²SCAN single point with electric field gradients, 2 runs (20 atoms, spin-polarised): 62 s (240 k-points) and 98 s (480 k-points) on 16 vCPUs (AMD EPYC).", "Our DFT code, r²SCAN single point (20 atoms, 256 k-points, spin-polarised): 87 s on 16 vCPUs (AMD EPYC).", "Together these used 66 vCPU-minutes."]}}